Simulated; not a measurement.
{"formula": "Tl8NpSe6", "space_group": "R-3", "property": "Bader charges", "method": {"name": "r²SCAN+rVV10, with Bader's analysis of the density", "program": "our DFT code", "known_error": "In our tests on over 100 crystals, our DFT code's and VASP's mean charges of an element differed by 0.01 e in the median, and by about 0.3 e at most, in perchlorates, where our DFT code's match a calculation with all the electrons."}, "notes": ["Sites are numbered by element in the order of the structure's list, and are given only where an element's atoms differ by 0.05 e or more.", "A Bader charge is not an oxidation state: in a salt it's usually smaller, and in an alloy it also counts how the atoms share the space.", "Our own script averages the atoms' charges, and gives any maximum of the density on a bond between two like atoms of a non-metal or metalloid to those atoms.", "The values leave out spin–orbit coupling.", "The remaining notes are on the crystal's structure and ground state.", "A partly filled 5f shell has several states in r²SCAN, and a calculation can end in one that is up to 0.1 eV per atom above the lowest, with another gap and another ranking of the magnetic orders.", "The ground state's moments on neptunium are the spins alone, without the orbital moments that spin–orbit coupling brings. The real moments on neptunium, and their order, may be quite different, or they may vanish.", "r²SCAN puts the filled 5f levels of neptunium too high and the empty ones too low, so the real gap may be much wider than r²SCAN's.", "r²SCAN+rVV10 can choose the wrong magnetic order, or give one to a crystal that really has none."], "values": {"mean_charges_e": {"Tl": 0.46, "Np": 1.86, "Se": -0.92}, "charges_of_unlike_sites_e": {"Tl1": 0.52, "Tl2": 0.44}, "mean_basin_volumes_Å3": {"Tl": 32.5, "Np": 20.9, "Se": 31.9}}, "structure": {"cell": {"a": 7.653, "c": 27.917}, "sites": [["Tl", "6c", 0, 0, 0.331], ["Tl", "18f", 0.0061, 0.3228, 0.2132], ["Np", "3a", 0, 0, 0], ["Se", "18f", 0.0133, 0.3033, 0.0614]], "relaxed_in": "r²SCAN+rVV10", "starting_structure": "a calculated one from the Alexandria database"}, "ground_state": {"method": "r²SCAN+rVV10", "program": "our DFT code", "energy_above_hull_meV_per_atom": 24, "magnetic_order": "antiferromagnetic"}, "run_times": {"this_property": ["Our DFT code, r²SCAN+rVV10 single point with Bader charges (30 atoms, 48 k-points, spin-polarised): 8.6 min on 16 vCPUs (Intel Xeon)."]}}